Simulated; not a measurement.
{"formula": "ZnFeSnF6", "space_group": "C2", "property": "phonon spectrum", "method": {"name": "harmonic phonons by finite displacements in r²SCAN+U", "program": "Our DFT code for the forces and phonopy 4.13 for the interpolation, with our own scripts for the force constants and sums", "known_error": "In our tests of r²SCAN, 11 of 136 crystals with a measured structure had an imaginary mode, and in 7 crystals whose lowest mode was at 20i to 73i cm⁻¹, VASP's lay within 9 cm⁻¹ of it."}, "notes": ["The force constants are from frozen waves at 6 distinct wavevectors, on a superlattice that is at least 10 Å across.", "The LO–TO splitting is from Born charges and ε∞ found by perturbation theory in our DFT code with PBEsol+U, on the crystal as relaxed in PBEsol+U, with a U of 3.5 eV on Fe, so the longitudinal modes and the highest frequency are less sure than the rest.", "The optical frequencies at Γ are without the shift of the longitudinal modes.", "The zone's boundary is listed only where a wave doubles the cell.", "The dispersion's lines are in the reciprocal axes of the conventional cell, and run from Γ up to the wave that doubles the primitive cell. A point with * is interpolated, which is least sure for the lowest branches, and can make a real mode imaginary. At ζ = 0 the longitudinal modes have their shift for that direction.", "A negative frequency is an imaginary one.", "Wavevectors q are in the reciprocal axes of the conventional cell. After ≡ comes the shortest equivalent one.", "The values leave out spin–orbit coupling.", "The remaining notes are on the crystal's structure and ground state.", "In our tests on five chlorides and bromides, the gap in r²SCAN with a U was up to 1.5 eV too narrow. We have tested no fluoride, whose gap may be several eV too narrow.", "r²SCAN+U can choose the wrong magnetic order, or give one to a crystal that really has none."], "caution": "Some of these results are doubtful; see the notes after them.", "structure": {"cell": {"a": 5.347, "b": 9.553, "c": 5.071, "beta": 90.33}, "sites": [["Zn", "2a", 0, 0, 0], ["Fe", "2a", 0, 0.6714, 0], ["Sn", "2b", 0, 0.3464, 0.5], ["F", "4c", 0.1396, 0.8428, 0.7823], ["F", "4c", 0.1766, 0.5092, 0.7669], ["F", "4c", 0.1854, 0.1474, 0.7973]], "relaxed_in": "r²SCAN+U (U = 2.5 eV on Fe)", "starting_structure": "a calculated one from the Alexandria database"}, "values": {"has_imaginary_modes": true, "most_imaginary_frequency_cm-1": -24, "most_imaginary_at": "q = (1/2, 1/2, 1/2)", "highest_frequency_cm-1": 489, "optical_frequencies_at_gamma_cm-1": [68, 87, 102, 108, 126, 128, 134, 153, 162, 172, 185, 196, 225, 232, 253, 257, 274, 288, 316, 359, 377, 416, 425, 432], "highest_longitudinal_frequency_at_gamma_cm-1": 489, "frequencies_at_zone_boundary_cm-1": {"q = (1/2, 1/2, 1/2)": [-24, 52, 73, 77, 78, 86, 88, 112, 128, 130, 145, 174, 183, 203, 226, 234, 248, 259, 269, 295, 307, 331, 349, 392, 411, 430, 445], "q = (1, 0, 1/2) ≡ (0, 1, 1/2)": [11, 49, 74, 79, 79, 96, 97, 115, 124, 142, 154, 160, 172, 200, 227, 227, 244, 263, 278, 293, 311, 347, 359, 366, 418, 422, 445], "q = (1, 0, 0) ≡ (0, 1, 0)": [17, 39, 71, 73, 80, 93, 103, 119, 144, 145, 164, 172, 189, 202, 208, 236, 242, 253, 277, 294, 322, 336, 337, 406, 421, 430, 444], "q = (1/2, 1/2, 0)": [33, 43, 72, 78, 80, 92, 107, 122, 141, 145, 158, 180, 186, 197, 221, 231, 244, 263, 282, 296, 309, 316, 354, 377, 413, 434, 472], "q = (0, 0, 1/2)": [71, 72, 76, 78, 87, 101, 106, 117, 125, 143, 167, 180, 194, 217, 223, 231, 253, 272, 282, 288, 307, 329, 346, 393, 413, 424, 459]}, "dispersion_cm-1": {"(ζ, 0, 0)": {"ζ = 0": [0, 0, 0, 69, 102, 103, 120, 126, 129, 141, 154, 162, 185, 196, 219, 229, 232, 254, 257, 278, 316, 323, 377, 386, 416, 432, 481], "ζ = 1/2*": [38, 62, 64, 78, 82, 86, 98, 133, 136, 147, 167, 179, 188, 198, 225, 233, 251, 261, 269, 288, 309, 310, 363, 379, 413, 436, 469], "ζ = 1": [17, 39, 71, 73, 80, 93, 103, 119, 144, 145, 164, 172, 189, 202, 208, 236, 242, 253, 277, 294, 322, 336, 337, 406, 421, 430, 444]}, "(0, ζ, 0)": {"ζ = 0": [0, 0, 0, 68, 87, 108, 118, 128, 134, 135, 153, 162, 172, 194, 223, 225, 233, 253, 274, 274, 288, 359, 370, 415, 417, 425, 452], "ζ = 1/2*": [5, 38, 62, 74, 79, 95, 112, 118, 126, 148, 158, 177, 187, 191, 213, 232, 232, 252, 276, 291, 292, 348, 362, 411, 422, 423, 449], "ζ = 2/3*": [-10, 44, 64, 75, 83, 93, 113, 113, 128, 146, 163, 177, 187, 200, 209, 234, 236, 250, 279, 293, 301, 343, 355, 409, 422, 425, 447], "ζ = 1": [17, 39, 71, 73, 80, 93, 103, 119, 144, 145, 164, 172, 189, 202, 208, 236, 242, 253, 277, 294, 322, 336, 337, 406, 421, 430, 444]}, "(0, 0, ζ)": {"ζ = 0": [0, 0, 0, 68, 91, 102, 109, 126, 128, 151, 162, 171, 185, 189, 196, 225, 232, 254, 257, 286, 316, 358, 377, 395, 416, 432, 456], "ζ = 1/4*": [39, 40, 56, 89, 95, 102, 112, 116, 120, 161, 163, 173, 192, 201, 213, 226, 239, 257, 258, 289, 315, 348, 365, 394, 414, 427, 458], "ζ = 1/2": [71, 72, 76, 78, 87, 101, 106, 117, 125, 143, 167, 180, 194, 217, 223, 231, 253, 272, 282, 288, 307, 329, 346, 393, 413, 424, 459]}}, "density_of_states": {"bin_width_cm-1": 25, "percent_of_modes": [1, 4, 8, 10, 8, 6, 6, 7, 5, 8, 6, 6, 4, 3, 4, 3, 5, 4, 2, 0], "percent_imaginary": "<0.1"}, "mean_frequency_cm-1": null, "zero_point_energy_meV_per_atom": null, "vibrational_entropy_J_per_K_mol_atoms": null, "isochoric_heat_capacity_J_per_K_mol_atoms": null}, "ground_state": {"method": "r²SCAN+U", "program": "our DFT code", "energy_above_hull_meV_per_atom": 60, "magnetic_order": "ferromagnetic", "kind_of_order_is_decided_in_this_method": false}, "notes_on_the_results": {"notes": ["There are imaginary modes at 1 of the 6 wavevectors that were calculated. The lowest calculated mode is 24i cm⁻¹ at q = (1/2, 1/2, 1/2). It has 42% of its kinetic energy on F, 22% on Sn, 20% on Zn and 16% on Fe. F moves furthest. So the crystal would probably distort at 0 K, unless zero-point motion prevents it. Heat can make such a structure stable, which harmonic phonons can't show.", "The sums over the modes don't count as values, since they need every mode to be real. With every imaginary mode taken as a real one of the same size, the sums over the zone give a mean frequency of 215 cm⁻¹, a zero-point energy of 40.1 meV per atom, and at 298 K an entropy of 30.4 and a heat capacity of 22.3 J/(K·mol of atoms).", "The forces are those of its calculated ferromagnetic order at 0 K.", "The remaining notes are on the crystal's structure and ground state.", "The magnetic order is undecided, since the lowest states are too close to rank with confidence.", "The gap depends on the order: in r²SCAN+U and on the same k-points, another state, with opposed spins and no net moment, has a gap that is 0.09 eV wider."]}, "run_times": {"this_property": ["Our DFT code, r²SCAN+U single point, 33 runs (9 atoms, 128 k-points, spin-polarised): 44 to 66 s each on 4 vCPUs (AMD EPYC), summing to 30 min.", "Our DFT code, r²SCAN+U single point, 98 runs (18 atoms, 64 k-points, spin-polarised): 21 to 58 s each on 16 vCPUs, summing to 48 min.", "Our DFT code, PBEsol+U single point, 4 runs (9 atoms, spin-polarised): from 7 s (45 k-points, light settings) to 22 s (72 k-points) on 4 vCPUs (AMD EPYC), summing to 47 s.", "Our DFT code, PBEsol+U search for the lowest filling of the orbitals, 2 runs (9 atoms, 3×3×3 k-mesh, spin-polarised, light settings): 7 to 17 s each on 4 vCPUs (AMD EPYC).", "Our DFT code, PBEsol+U relaxation (9 atoms, 72 k-points, spin-polarised, 8 steps): 32 s on 4 vCPUs (AMD EPYC).", "Our DFT code, PBEsol+U relaxation (9 atoms, 300 k-points, spin-polarised, 2 steps): 16 s on 16 vCPUs (AMD EPYC).", "Our DFT code, PBEsol+U single point with band energies (9 atoms, 300 k-points, bands at 152 k-points, spin-polarised): 17 s on 16 vCPUs (AMD EPYC).", "Our DFT code, PBEsol+U single point with band energies (9 atoms, 300 k-points, bands at 21 k-points, spin-polarised): 29 s on 4 vCPUs (AMD EPYC).", "Our DFT code, PBEsol+U DFPT permittivity and Born charges with their ground state (9 atoms, 120 k-points, spin-polarised): 1.9 min on 16 vCPUs (AMD EPYC).", "phonopy, phonon spectrum and thermal properties from given force constants (9 atoms): 3 s on 4 vCPUs (AMD EPYC).", "phonopy, phonon density of states from given force constants (9 atoms): 2 s on 4 vCPUs (AMD EPYC).", "phonopy, phonon dispersion from given force constants (9 atoms): 1 s on 4 vCPUs (AMD EPYC).", "Together these used 16 vCPU-hours."]}}